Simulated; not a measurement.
{"formula": "KLaHg2Cl8", "space_group": "P-1", "property": "electric field gradients and quadrupole couplings", "method": {"name": "r²SCAN+rVV10", "program": "dft", "known_error": "These runs use's own PAW data, which differ from the ground state's."}, "notes": ["The gradients are for atoms at rest. Vzz is the tensor's principal value of largest size. A coupling is the size of eQVzz/h, for the isotope's tabulated quadrupole moment Q (Stone, IAEA, INDC(NDS)-0833, 2021). A site's number counts its element's sites in the structure's order.", "Spin–orbit coupling is left out, which can move the gradients at and beside Hg. In our tests it moved some heavy elements' by next to nothing, and Bi's in Bi₂Se₃ by over half.", "We haven't compared a gradient at Hg with measurement, so the known error doesn't cover it.", "The remaining notes are on the crystal's structure and ground state.", "The gap of a halide in r²SCAN+rVV10 is typically 25 to 35% too narrow, by our tests."], "values": {"sites": {"K": {"Vzz_1e21_V_per_m2": -1.45, "asymmetry": 0.71, "isotope": "39K", "quadrupole_coupling_size_MHz": 2.12, "highest_NQR_line_MHz": 1.15}, "La": {"Vzz_1e21_V_per_m2": 12.8, "asymmetry": 0.2, "isotope": "139La", "quadrupole_coupling_size_MHz": 63.6, "highest_NQR_line_MHz": 13.6}, "Hg": {"Vzz_1e21_V_per_m2": -41.0, "asymmetry": 0.54, "Vzz_axis": "towards a neighbouring Cl", "isotope": "201Hg", "quadrupole_coupling_size_MHz": 383, "highest_NQR_line_MHz": 201}, "Cl1": {"Vzz_1e21_V_per_m2": 5.49, "asymmetry": 0.24, "isotope": "35Cl", "quadrupole_coupling_size_MHz": 10.9, "highest_NQR_line_MHz": 5.48}, "Cl2": {"Vzz_1e21_V_per_m2": 5.2, "asymmetry": 0.22, "isotope": "35Cl", "quadrupole_coupling_size_MHz": 10.3, "highest_NQR_line_MHz": 5.18}, "Cl3": {"Vzz_1e21_V_per_m2": 18.0, "asymmetry": 0.4, "isotope": "35Cl", "quadrupole_coupling_size_MHz": 35.5, "highest_NQR_line_MHz": 18.2}, "Cl4": {"Vzz_1e21_V_per_m2": 19.5, "asymmetry": 0.4, "isotope": "35Cl", "quadrupole_coupling_size_MHz": 38.6, "highest_NQR_line_MHz": 19.8}}}, "structure": {"cell": {"a": 6.5, "b": 6.584, "c": 8.681, "alpha": 83.76, "beta": 75.97, "gamma": 89.79}, "sites": [["K", "1a", 0, 0, 0], ["La", "1b", 0, 0, 0.5], ["Hg", "2i", 0.483, 0.49, 0.2334], ["Cl", "2i", 0.2401, 0.8346, 0.6987], ["Cl", "2i", 0.2809, 0.8751, 0.2355], ["Cl", "2i", 0.2482, 0.3713, 0.4863], ["Cl", "2i", 0.2505, 0.3984, 1.0015]], "relaxed_in": "r²SCAN+rVV10", "starting_structure": "a calculated one from the Alexandria database"}, "ground_state": {"method": "r²SCAN+rVV10", "program": "dft", "energy_above_hull_meV_per_atom": 100, "magnetic_order": "none"}, "run_times": {"this_property": ["r²SCAN+rVV10 single point with electric field gradients (12 atoms, 120 k-points): 55 s on 4 vCPUs (Intel Xeon)."]}}